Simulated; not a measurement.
{"formula": "C4H14Cl4N2Pd", "space_group": "P2_1/c", "property": "relaxed structure and formation energy", "method": {"name": "r²SCAN+rVV10", "program": "dft", "known_error": "On molecular and organic crystals with hydrogen in our tests, none with a Hubbard U, it put 14 formation energies 0.1 eV per atom below their measured enthalpies, and made volumes 5% too small, on average. Its competing phases and elements may have used any of our builds. Put on one zero, their energies agreed within 0.13 meV per atom in nine of ten, but about one magnetic run in fifty ended in another state."}, "notes": ["The hull is built from a list of measured and predicted phases of these elements, in the same method. Most of those were relaxed by a learned potential and then loosely by DFT, which in a few left the potential's cell as it was.", "In our tests the cohesive energies of 22 transition metals missed by 0.4 eV per atom on average, and a compound carries its elements' errors in proportion.", "The formation energy leaves out zero-point energy, which matters with so much hydrogen, and in our tests those of compounds rich in N–H bonds lay 0.06 to 0.19 eV per atom below their measured enthalpies.", "The cohesive energy is relative to free atoms, and not to free molecules.", "An organic compound can lie far above the hull and still keep, since its bonds change only over high barriers.", "The groups are judged by their atoms' distances, and leave out bonds to metals.", "A label such as H1 counts that element's sites, in the structure's order.", "The formation energy is relative to N₂ molecules, H₂ molecules, fcc Pd (ferromagnetic in r²SCAN+rVV10, unlike the real metal; the moments lower that metal by about 10 meV per Pd atom), graphite and Cl₂ molecules.", "Our list of phases has no other structure of this formula, so none was compared."], "caution": "Some of these results are doubtful; see the notes after them.", "values": {"formation_energy_eV_per_atom": -0.461, "energy_above_hull_meV_per_atom": 45, "cohesive_energy_eV_per_atom": 3.77, "band_gap_eV": 1.62, "gap_is_direct": false, "least_direct_gap_eV": 1.65, "density_g_per_cm3": 2.21, "volume_Å3_per_atom": 10.15, "magnetic_order": "none", "covalent_groups_of_non_metals_per_formula_unit": {"C4H14N2": 1}, "dimensions_of_bonding": 0, "is_polar": false, "nearest_neighbours_Å": {"N–H": 1.03, "H–C": 1.09, "H–Cl": 2.19, "Pd–Cl": 2.33}, "neighbours": {"N": "3 H (2 at 1.03 and 1 at 1.04 Å) and 1 C at 1.49 Å", "H1 and H2": "1 N at 1.03 Å, facing 1 Cl at 2.28 to 2.38 Å (N–H···Cl 151 to 166°)", "H3": "1 N at 1.04 Å, facing 1 Cl at 2.19 Å (N–H···Cl 161°)", "H4, H5, H6 and H7": "1 C at 1.09 Å", "Pd": "6 Cl (2 at 2.33, 2 at 2.34 and 2 at 3.09 Å) [PdCl₄ square]", "C1": "2 H at 1.09 Å (109° apart), 1 N at 1.49 Å and 1 C at 1.51 Å (N–C–C 112°)", "C2": "2 H at 1.09 Å (107° apart) and 2 C at 1.51 and 1.52 Å (C–C–C 114°)", "Cl1": "1 H at 2.28 Å (bonded to another atom) and 2 Pd at 2.33 and 3.09 Å (Pd–Cl–Pd 167°)", "Cl2": "1 H at 2.19 Å (bonded to another atom) and 1 Pd at 2.34 Å"}, "lowest_mixture_of_other_formulas": [{"formula": "(NH4)2PdCl4", "space_group": "P422", "share_of_atoms": 0.6, "formation_energy_eV_per_atom": -0.715, "structure_is_from": "our own calculations"}, {"formula": "CH4", "space_group": "I-43m", "share_of_atoms": 0.3, "formation_energy_eV_per_atom": -0.258, "structure_is_from": "the Materials Project"}, {"formula": "C", "share_of_atoms": 0.1}], "energy_above_that_mixture_meV_per_atom": 45}, "measured": ["Measured at 293 K: a = 9.087 Å, b = 7.699 Å, c = 7.792 Å and β = 103.82° (Maris et al., Journal of Physics and Chemistry of Solids, 1996; COD 1501622). The relaxed volume is 4.2% smaller. In the measured cell, the relaxed fractional coordinates put every atom but H within 0.09 Å of its measured place, and every H within 0.19 Å. A measured place of H is often rough, above all where it was found with X-rays, which hardly see H and put it too near the atom that it is bonded to.", "Measured: volume 10.59 Å³/atom (293 K, diffraction)."], "structure": {"cell": {"a": 9.014, "b": 7.552, "c": 7.683, "beta": 104.04}, "sites": [["N", "4e", 0.2204, 0.0418, 0.5648], ["H", "4e", 0.1498, 0.0506, 0.6515], ["H", "4e", 0.1599, 0.5174, 0.948], ["H", "4e", 0.2445, 0.1715, 0.5374], ["H", "4e", 0.3178, 0.6919, 0.1793], ["H", "4e", 0.3978, 0.6447, 0.894], ["H", "4e", 0.4177, 0.0019, 0.7705], ["H", "4e", 0.4495, 0.1825, 0.4185], ["Pd", "2a", 0, 0, 0], ["C", "4e", 0.3598, 0.5641, 0.1465], ["C", "4e", 0.4629, 0.586, 0.0194], ["Cl", "4e", 0.0335, 0.7064, 0.7316], ["Cl", "4e", 0.2643, 0.0395, 0.0544]], "relaxed_in": "r²SCAN+rVV10", "before_relaxation": {"source": "a measured one from the Crystallography Open Database", "space_group": "P2_1/c", "cell": {"a": 9.087, "b": 7.699, "c": 7.792, "beta": 103.82}, "sites": [["N", "4e", 0.2219, 0.0385, 0.57], ["H", "4e", 0.1547, 0.05, 0.6667], ["H", "4e", 0.1568, 0.5274, 0.9542], ["H", "4e", 0.2526, 0.1664, 0.5336], ["H", "4e", 0.3292, 0.6899, 0.1822], ["H", "4e", 0.402, 0.633, 0.909], ["H", "4e", 0.4251, 0.0039, 0.7617], ["H", "4e", 0.462, 0.171, 0.438], ["Pd", "2a", 0, 0, 0], ["C", "4e", 0.3614, 0.5627, 0.1455], ["C", "4e", 0.4618, 0.5829, 0.0173], ["Cl", "4e", 0.0375, 0.6966, 0.7297], ["Cl", "4e", 0.2588, 0.0446, 0.049]]}}, "notes_on_the_results": {"notes": ["DFT reaches this structure both by itself and after a learned potential has taken the relaxation's first steps. No distortion of lower symmetry was looked for, except any that an order of spins or orbitals brings, so the crystal may be unstable against one.", "Through its 6 Cl, Pd shares corners with 4 Pd (Pd–Cl–Pd 167°). That count leaves out N and C.", "The strongest bonds, judged by their lengths, form separate C₄H₁₄N₂ and PdCl₄ groups, and the shortest contact between those is H–H at 2.05 Å. That joins two of one kind of part, and not parts of different kinds. Between atoms other than H it is Pd–Cl at 3.09 Å.", "The relaxed crystal is itself among the listed phases, and the Materials Project or the COD lists a sample in its space group.", "No moments survive from a start with parallel spins.", "The band gap is indirect, from a point near k = (0.5, 0.04, −0.3) to the zone-boundary point k = (0, 0, 0.5). The least direct gap lies at a point near k = (0, 0.18, 0.26). Here k is in the reciprocal axes of the conventional cell.", "In our tests on crystals of molecules, so narrow a gap in r²SCAN+rVV10 was typically 25 to 40% narrower than HSE06's."]}, "run_times": {"relaxation_and_ground_state": ["The learned potential PET-MAD, first guess at the structure, which DFT may not use (50 atoms): 24 s on 4 vCPUs (AMD EPYC).", "r²SCAN+rVV10 single point, 2 runs (50 atoms, 3×3×3 k-mesh, spin-polarised): 6 to 13 s each on 16 vCPUs (AMD EPYC).", "r²SCAN+rVV10 relaxation, 4 runs (50 atoms): from 12 s (18 k-points, 5 steps) to 21 s (3×3×3 k-mesh, 10 steps) on 16 vCPUs (AMD EPYC), summing to 60 s.", "r²SCAN+rVV10 single point with band energies, 3 runs (50 atoms, 3×3×3 k-mesh): from 12 s (bands at 51 k-points) to 26 s (bands at 30 k-points) on 16 vCPUs, summing to 57 s.", "Together these used 38 vCPU-minutes."]}}